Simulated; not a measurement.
{"formula": "RaEuTa2O7", "space_group": "Immm", "property": "band gap", "method": {"name": "HSE06, without phonons or spin–orbit coupling", "program": "our DFT code", "known_error": "In our tests on three rock-salt chalcogenides of divalent europium, HSE06's gap was 1 to 1.5 eV narrower than the measured one, and we have no test on its other compounds."}, "notes": ["Whether the gap is direct is judged in the zone of the magnetic cell, which is twice as large as the crystal's primitive cell and folds its bands.", "With divalent europium this gap depends on the code: VASP's is usually about 0.3 eV narrower than our DFT code's.", "HSE06 with spin–orbit coupling isn't set up here for magnets.", "Spin–orbit coupling, which is left out, may change this gap.", "The remaining notes are on the crystal's structure and ground state.", "Nearly all the compounds of Ra from which the hull is built are copies of like elements' compounds, so a missing competing phase is likelier than usual.", "r²SCAN can make the volume of a compound of divalent Eu 5% too small.", "r²SCAN can choose the wrong magnetic order in a metal."], "caution": "The crystal's structure or ground state is in some doubt; see the notes after the results.", "values": {"band_gap_eV": 0.44, "gap_type": "direct", "least_direct_gap_eV": 0.44, "band_gap_with_spin_orbit_eV": null}, "structure": {"cell": {"a": 4.002, "b": 7.86, "c": 20.651}, "sites": [["Ra", "4i", 0, 0, 0.2383], ["Eu", "2a", 0, 0, 0], ["Eu", "2d", 0.5, 0, 0.5], ["Ta", "8l", 0, 0.2512, 0.3998], ["O", "4h", 0, 0.2069, 0.5], ["O", "4i", 0, 0, 0.3904], ["O", "4j", 0.5, 0, 0.0757], ["O", "8l", 0, 0.2475, 0.0884], ["O", "8l", 0, 0.2953, 0.3112]], "relaxed_in": "r²SCAN", "starting_structure": "a guess, made by putting other elements into another crystal's structure, with its cell estimated from like compounds, by learned potentials and a fit to DFT's volumes"}, "ground_state": {"method": "r²SCAN", "program": "our DFT code", "energy_above_hull_meV_per_atom": 0, "band_gap_eV": 0.0, "band_gap_with_spin_orbit_eV": 0.0, "magnetic_order": "antiferromagnetic", "kind_of_order_is_decided_in_this_method": false}, "notes_on_the_results": {"notes": ["The remaining notes are on the crystal's structure and ground state.", "The magnetic order is undecided, since the lowest states are too close to rank with confidence.", "r²SCAN puts europium's filled 4f states too high, which often closes a gap. In that functional the crystal's electrons nearly fill whole bands, so the real one may well be a semiconductor."]}, "run_times": {"this_property": ["Our DFT code, HSE06 single point with band energies, 4 runs (44 atoms, 6 k-points, spin-polarised): from 1.8 min (bands at 5 k-points) to 2.3 min (bands at 10 k-points) on 32 vCPUs (Intel Xeon), summing to 7.8 min.", "Our DFT code, PBEsol+U single point (44 atoms, 6 k-points, spin-polarised): 75 s on 4 vCPUs (Intel Xeon).", "Our DFT code, HSE06 single point (44 atoms, 6 k-points, spin-polarised): 60 s on 32 vCPUs (Intel Xeon).", "Together these used 4.8 vCPU-hours."]}}